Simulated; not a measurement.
{"formula": "Ag6MnBr12", "space_group": "R-3", "property": "magnetic ground state among collinear orders", "method": {"name": "r²SCAN+U+rVV10 (U = 1.7 eV on Mn)", "program": "dft", "known_error": "On oxides and halides with a U in our tests, it told rightly whether a magnet has a net moment or is an antiferromagnet in 158 of 184, missed measured ordered moments by 0.3 μB on average, and gave an order to 10 of 11 that really have none. Its competing phases and elements may have used any of our builds. Put on one zero, their energies agreed within 0.13 meV per atom in nine of ten, but about one magnetic run in fifty ended in another state."}, "notes": ["The moments are spins alone, and a site's is that within a sphere whose radius is about 0.4 of its atom's shortest bond.", "A label such as Br1 counts that element's sites, in the structure's order.", "The polarisation is averaged over about 0.1 eV.", "Moments that are too large can reverse the polarisation's sign, as they do in iron."], "caution": "Some of these results are doubtful; see the notes after them.", "structure": {"cell": {"a": 11.695, "c": 12.838}, "sites": [["Ag", "18f", 0.0293, 0.266, 0.6681], ["Mn", "3a", 0, 0, 0], ["Br", "18f", 0.0106, 0.1885, 0.3749], ["Br", "18f", -0.0031, 0.1822, 0.882]], "relaxed_in": "r²SCAN+U+rVV10 (U = 1.7 eV on Mn)", "starting_structure": "a calculated one from the Alexandria database"}, "values": {"magnetic_order": "ferromagnetic", "kind_of_order_is_decided_in_this_method": true, "net_moment_μB_per_formula_unit": 3.79, "magnetisation_T": 0.087, "site_moments_μB": {"Ag": -0.05, "Mn": 4.39, "Br1": -0.04, "Br2": -0.04}, "spin_polarisation_at_fermi_level_percent": 17, "list_of_orders": [{"order": "parallel spins", "energy_meV_per_magnetic_atom": 0}, {"order": "spins opposed in 1/3 of the Mn–Mn pairs at 7.99 Å", "energy_meV_per_magnetic_atom": 19.4}, {"order": "spins opposed in half of the Mn–Mn pairs at 7.99 Å", "energy_meV_per_magnetic_atom": 22}, {"order": "spins opposed in all of the Mn–Mn pairs at 7.99 Å", "energy_meV_per_magnetic_atom": 30}]}, "ground_state": {"method": "r²SCAN+U+rVV10", "program": "dft", "energy_above_hull_meV_per_atom": 46}, "notes_on_the_results": {"notes": ["By their coarse meshes of k-points, the list's energies can be several meV off.", "The crystal's relaxation moved far from the starting structure.", "The crystal's strongest bonds, judged by their lengths, formed layers before its relaxation, and now form a three-dimensional network.", "This is the lowest state found from 19 collinear starts. The list's distances and energies, per Mn, are from rougher runs with fewer k-points, on the structure relaxed from parallel spins. An order that turns over less often, as with two layers up and two down, or unevenly, as with one spin in four, lies closer to parallel spins, at 0 meV per Mn in the rougher runs, but isn't counted as the best other state.", "The electrons with a U may settle in several states, and this is the lowest that a search found in this cell.", "It isn't a half-metal: the minority spin has a gap of 2.83 eV, but the Fermi level lies 0.20 eV below it.", "The crystal comes out as a metal with its U, which suits insulators: a U favours moments, and an order of charges or orbitals that would open a gap can be missed."]}}